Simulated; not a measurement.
{"formula": "Sc3PdSi3", "space_group": "C2/m", "property": "relaxed structure and formation energy", "method": {"name": "r²SCAN", "program": "dft", "known_error": "On alloys and other crystals with few anions or none in our tests, it missed measured formation enthalpies by 0.05 eV per atom and volumes by 1.5% on average. Its competing phases and elements may have used any of our builds. Put on one zero, their energies agreed within 0.13 meV per atom in nine of ten, but about one magnetic run in fifty ended in another state."}, "notes": ["A learned potential took the relaxation's first steps, and DFT finished it. No distortion of lower symmetry was looked for, except any that an order of spins or orbitals brings, so the crystal may be unstable against one.", "The hull is built from a list of measured and predicted phases of these elements, in the same method. Most of those were relaxed by a learned potential and then loosely by DFT, which in a few left the potential's cell as it was.", "In our tests the cohesive energies of 22 transition metals missed by 0.4 eV per atom on average, and a compound carries its elements' errors in proportion.", "The states at the Fermi level are averaged over about 0.1 eV.", "A label such as Sc1 counts that element's sites, in the structure's order.", "The formation energy is relative to hcp Sc (ferromagnetic in r²SCAN, unlike the real metal; the moments lower that metal by about 40 meV per Sc atom), fcc Pd (ferromagnetic in r²SCAN, unlike the real metal; the moments lower that metal by about 10 meV per Pd atom) and diamond Si."], "values": {"formation_energy_eV_per_atom": -0.934, "energy_above_hull_meV_per_atom": 14, "cohesive_energy_eV_per_atom": 5.25, "band_gap_eV": 0.0, "states_at_fermi_level_per_eV_per_atom": 0.4, "unenhanced_sommerfeld_coefficient_mJ_per_K2_per_mol_of_atoms": 0.94, "density_g_per_cm3": 4.41, "volume_Å3_per_atom": 17.53, "magnetic_order": "none", "dimensions_of_bonding": 3, "is_polar": false, "nearest_neighbours_Å": {"Si–Si": 2.34, "Pd–Si": 2.4, "Sc–Si": 2.77}, "neighbours": {"Sc1": "6 Si (2 at 2.77, 2 at 2.84 and 2 at 2.93 Å), 4 Pd (2 at 2.91, 1 at 2.96 and 1 at 3.04 Å) and 5 Sc at 3.38 to 3.61 Å [1 more Si at 3.37 Å]", "Sc2": "7 Si at 2.79 to 2.99 Å and 8 Sc at 3.30 to 3.65 Å", "Sc3": "6 Si at 2.77 to 2.93 Å, 2 Pd at 3.06 Å and 7 Sc at 3.30 to 3.65 Å", "Pd": "4 Si (2 at 2.40, 1 at 2.49 and 1 at 2.54 Å) and 6 Sc at 2.91 to 3.06 Å", "Si1": "1 Si at 2.34 Å, 3 Pd (2 at 2.40 and 1 at 2.54 Å) and 5 Sc (1 at 2.79, 2 at 2.84 and 2 at 2.93 Å)", "Si2": "2 Si at 2.44 and 2.46 Å (98° apart) and 7 Sc at 2.77 to 2.99 Å", "Si3": "1 Si at 2.44 Å, 1 Pd at 2.49 Å and 7 Sc at 2.77 to 2.93 Å"}, "shortest_distances_of_other_pairs_Å": {"Pd–Pd": 3.17}, "lowest_mixture_of_other_formulas": [{"formula": "Sc3Pd2Si3", "space_group": "Cmcm", "share_of_atoms": 0.571, "formation_energy_eV_per_atom": -0.978, "structure_is_by_analogy": true}, {"formula": "ScSi", "space_group": "Cmcm", "share_of_atoms": 0.429, "formation_energy_eV_per_atom": -0.87, "structure_is_from": "the Materials Project"}], "energy_above_that_mixture_meV_per_atom": -3}, "structure": {"cell": {"a": 10.027, "b": 4.035, "c": 12.905, "beta": 109.95}, "sites": [["Sc", "4i", 0.021, 0, 0.375], ["Sc", "4i", 0.1032, 0, 0.9228], ["Sc", "4i", 0.2379, 0, 0.2241], ["Pd", "4i", 0.2601, 0, 0.597], ["Si", "4i", 0.3778, 0, 0.4513], ["Si", "4i", 0.3843, 0, 0.925], ["Si", "4i", 0.4708, 0, 0.7697]], "relaxed_in": "r²SCAN", "before_relaxation": {"source": "a calculated one from the Alexandria database", "space_group": "C2/m", "cell": {"a": 10.047, "b": 4.047, "c": 12.907, "beta": 109.84}, "sites": [["Sc", "4i", 0.0203, 0, 0.3744], ["Sc", "4i", 0.1034, 0, 0.9227], ["Sc", "4i", 0.2371, 0, 0.2235], ["Pd", "4i", 0.2607, 0, 0.5974], ["Si", "4i", 0.3782, 0, 0.4506], ["Si", "4i", 0.3842, 0, 0.9255], ["Si", "4i", 0.4723, 0, 0.7704]]}}, "notes_on_the_results": {"notes": ["The crystal lies 14 meV per atom above another structure of this formula, one built by analogy with a form of Sc₃PtSi₃, in space group Pnma. That structure has a formation energy of −0.949 eV per atom and 17.3 Å³ per atom, and is listed with 28 atoms in its primitive cell. On its own mesh of k-points, that structure's gap is zero in r²SCAN.", "The relaxed crystal is itself among the listed phases, one built by analogy with a form of Sc₃NiSi₃.", "No lower state came from starting with parallel spins."]}, "run_times": {"relaxation_and_ground_state": ["The learned potential PET-MAD, first guess at the structure, which DFT may not use (14 atoms): 10 s on 4 vCPUs (Intel Xeon).", "r²SCAN single point, 2 runs (14 atoms): 15 s (36 k-points, spin-polarised) and 16 s (144 k-points, light settings) on 4 vCPUs (AMD EPYC).", "r²SCAN single point, 3 runs (14 atoms): from 10 s (144 k-points, spin-polarised, light settings) to 15 s (441 k-points) on 16 vCPUs (AMD EPYC), summing to 37 s.", "r²SCAN relaxation (14 atoms, 144 k-points, 6 steps): 14 s on 16 vCPUs (AMD EPYC).", "r²SCAN single point with band energies (14 atoms, 200 k-points, bands at 252 k-points): 17 s on 16 vCPUs (AMD EPYC).", "Together these used 21 vCPU-minutes."]}}